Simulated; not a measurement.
{"formula": "GdAl3(BO3)4", "space_group": "R32", "property": "lattice thermal conductivity", "of": {"temperature_K": 300}, "method": {"name": "the phonons' Boltzmann equation with three-phonon, four-phonon and isotope scattering but none by spins, and wave-like tunnelling between branches, on forces from r²SCAN", "program": "The DFT code, phono3py 4.13 and FourPhonon 1.3, with our own scripts for the force constants", "known_error": "In our test of r²SCAN near 300 K on 44 crystals that are bonded in three dimensions, it lay typically 13% above single crystals' measured values and 50% above polycrystals', and one in ten was off by a factor of 2. None of those was a metal or a magnet, or held hydrogen."}, "notes": ["The conductivity is a mean over directions, for the perfect lattice as it is at 0 K, whether or not that survives to this temperature.", "The force constants were fitted to the forces in 70 randomly displaced supercells, with Born charges found by perturbation theory with PBEsol, on the crystal as relaxed in that.", "The forces are those of the ferromagnetic state that was calculated, at 0 K. Heat that the spins carry is left out, and so is their scattering of phonons. That scattering would lower the lattice's part, above all where the spins are disordered. In our test at 300 K, MnF₂, MnO and MnTe, and NiO and Fe₂O₃ with a U, came out at 0.7 to 1.4 times their measured conductivities, but Cr₂O₃ at 3.4 times.", "The strongest bonds set the cubic forces' share, which says little of a loosely held atom.", "The carriers' medians are weighted by the heat that each mode carries, and that of the free path needn't be the product of the other two. These medians follow whichever modes still carry the heat, so more scattering can raise them.", "Branches are counted from the lowest at each wavevector.", "The phonons' mesh has 375 wavevectors, and a listed mode's share of the heat is that of all its equivalent wavevectors together. The modes nearest Γ also stand for the longer waves that the mesh misses, so their shares, and those of the lowest frequencies, depend on the mesh.", "Tunnelling between branches is in the conductivity, and is left out of the shares of the heat and of the medians.", "The crystal is taken as perfectly ordered, and any mixing of its elements on one kind of site, as in a solid solution, would usually lower the conductivity, and greatly if their masses differ widely.", "An element's sites are numbered in the order in which the structure lists them.", "The heat capacity and the diffusivity too are the vibrations' alone.", "Wavevectors q are in the reciprocal axes of the conventional cell.", "The remaining notes are on the crystal's structure and ground state.", "The gap in r²SCAN is typically 20 to 30% too narrow, by our tests.", "r²SCAN can choose the wrong magnetic order, or give one to a crystal that really has none."], "caution": "The crystal's structure or ground state is in some doubt; see the notes after the results.", "structure": {"cell": {"a": 9.307, "c": 7.253}, "sites": [["Gd", "3a", 0, 0, 0], ["Al", "9d", 0.556, 0, 0], ["B", "3b", 0, 0, 0.5], ["B", "9e", 0.4424, 0, 0.5], ["O", "9e", 0.5908, 0, 0.5], ["O", "9e", 0.8513, 0, 0.5], ["O", "18f", 0.0335, 0.2185, 0.1898]], "relaxed_in": "r²SCAN", "starting_structure": "a measured one from the Crystallography Open Database"}, "values": {"conductivity_W_per_m_K": 10, "conductivity_by_axis_W_per_m_K": {"a": 10, "b": 10, "c": 10}, "isotopically_pure_conductivity_W_per_m_K": 11, "conductivity_in_100_nm_grains_W_per_m_K": 7.8, "conductivity_by_axis_within_one_100_nm_grain_W_per_m_K": {"a": 7.9, "b": 7.9, "c": 7.6}, "frequency_below_which_heat_is_carried_in_100_nm_grains_cm-1": {"50%": 137, "90%": 316}, "percent_of_heat_by_the_lowest_three_branches_in_100_nm_grains": 40, "lattice_thermal_diffusivity_mm2_per_s": 3.9, "isochoric_heat_capacity_MJ_per_m3_K": 2.68, "heat_carriers": {"median_free_path_nm": 23, "median_speed_km_per_s": 3.4, "median_lifetime_ps": 6.6, "percent_of_heat_capacity_that_carries_half_the_heat": 3.0}, "frequency_below_which_heat_is_carried_cm-1": {"50%": 114, "90%": 280}, "percent_of_heat_by_frequency_cm-1": {"0 to 50": 13, "50 to 100": 33, "100 to 150": 18, "150 to 200": 18, "200 to 250": 6, "250 to 300": 4, "300 to 350": 3, "350 to 400": 1, "over 400": 4}, "percent_of_heat_by_branch": {"1": 18, "2": 18, "3": 13, "4": 13, "5": 11, "6": 9, "7 to 60": 18}, "modes_that_carry_the_most_heat": [{"branch": 2, "at": "q = (1/5, 0, 0)", "equivalent_wavevectors": 6, "frequency_cm-1": 41, "speed_km_per_s": 4.6, "lifetime_ps": 33, "percent_of_heat": 4.3}, {"branch": 1, "at": "q = (1/5, 0, 0)", "equivalent_wavevectors": 6, "frequency_cm-1": 33, "speed_km_per_s": 4.0, "lifetime_ps": 39, "percent_of_heat": 3.9}, {"branch": 3, "at": "q = (1/5, 0, 0)", "equivalent_wavevectors": 6, "frequency_cm-1": 69, "speed_km_per_s": 5.7, "lifetime_ps": 13, "percent_of_heat": 2.6}, {"branch": 3, "at": "q = (0, 0, 1/5)", "equivalent_wavevectors": 2, "frequency_cm-1": 66, "speed_km_per_s": 5.5, "lifetime_ps": 32, "percent_of_heat": 2.5}, {"branch": 2, "at": "q = (1/5, 0, 1/5)", "equivalent_wavevectors": 6, "frequency_cm-1": 55, "speed_km_per_s": 3.4, "lifetime_ps": 28, "percent_of_heat": 1.9}, {"branch": 3, "at": "q = (0, 1/5, 1/5)", "equivalent_wavevectors": 6, "frequency_cm-1": 84, "speed_km_per_s": 4.9, "lifetime_ps": 13, "percent_of_heat": 1.9}, {"branch": 2, "at": "q = (0, 1/5, 1/5)", "equivalent_wavevectors": 6, "frequency_cm-1": 57, "speed_km_per_s": 3.9, "lifetime_ps": 17, "percent_of_heat": 1.5}, {"branch": 1, "at": "q = (0, 0, 1/5)", "equivalent_wavevectors": 2, "frequency_cm-1": 37, "speed_km_per_s": 4.1, "lifetime_ps": 31, "percent_of_heat": 1.4}], "heat_capacity_weighted_anharmonic_linewidth_percent_of_frequency": 1.0, "cubic_forces_at_classical_thermal_displacements_percent_of_harmonic": 12, "four_phonon_percent_of_heat_carrying_phonons_scattering": 6, "tunnelling_percent_of_conductivity": 6}, "ground_state": {"method": "r²SCAN", "program": "dft", "energy_above_hull_meV_per_atom": 0, "magnetic_order": "ferromagnetic", "kind_of_order_is_decided_in_this_method": false}, "notes_on_the_results": {"notes": ["The conductivity would be 7% higher without four-phonon scattering, and unchanged in the relaxation-time approximation.", "Our own correction for the longest sound waves, which phono3py's mesh samples poorly, gives 10% of the conductivity.", "The grains' walls are taken to scatter every phonon. The conductivity in grains includes 0.60 W/(m K) of tunnelling, which was calculated again with the walls' scattering added to the modes' widths. The values by axis within one grain include tunnelling.", "Tunnelling isn't calculated again for the mean values without four-phonon scattering and with one isotope of each element, but is held at 0.59 W/(m K).", "By the fitted force constants, the lowest optical mode at Γ is 67 cm⁻¹, with 46% of its kinetic energy on Gd and 43% on O (19% on O1 and 17% on O3); and the lowest mode of the waves that double the cell, at q = (1/2, 0, 1/2), is 63 cm⁻¹, with 77% of its kinetic energy on Gd and 17% on O (12% on O3). A mode can be low because its atoms are heavy, so these shares needn't show which atom is held most loosely.", "A separate calculation of its harmonic spectrum, by frozen waves, found no imaginary mode at its own wavevectors.", "The remaining notes are on the crystal's structure and ground state.", "The magnetic order is undecided, since the lowest states are too close to rank with confidence."]}, "run_times": {"this_property": ["Drawing of randomly displaced supercells: 3 s on 4 vCPUs (AMD EPYC).", "r²SCAN single point, 74 runs (spin-polarised): from 10 s (60 atoms, 6 k-points) to 36 s (100 atoms, 12 k-points) on 16 vCPUs, summing to 25 min.", "PBEsol single point, 2 runs (20 atoms, spin-polarised): 12 s (4×4×4 k-mesh) and 24 s (208 k-points) on 4 vCPUs (AMD EPYC).", "PBEsol relaxation (20 atoms, 4×4×4 k-mesh, spin-polarised, 5 steps): 18 s on 4 vCPUs (AMD EPYC).", "PBEsol single point with band energies, 2 runs (20 atoms, 208 k-points, spin-polarised): 15 s (bands at 65 k-points) and 17 s (bands at 60 k-points) on 16 vCPUs (AMD EPYC).", "PBEsol DFPT permittivity and Born charges with their ground state (20 atoms, 4×4×4 k-mesh, further k-points of its own for the field's response, spin-polarised): 23 s on 16 vCPUs (AMD EPYC).", "phono3py and FourPhonon, phonon Boltzmann transport with three-phonon scattering and randomly sampled four-phonon processes, after a fit of force constants to given forces (20 atoms, 375 three-phonon q-points): 5.0 min on 16 vCPUs (AMD EPYC).", "Together these used 8.2 vCPU-hours."]}}